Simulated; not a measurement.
{"formula": "La2Ga3Si2", "space_group": "C2/m", "property": "optical response and colour of a metal", "method": {"name": "r²SCAN", "program": "dft", "known_error": "In our tests on 21 metals, its reflectance near 633 nm missed the measured one by 4 percentage points in the median, but by 19 to 28 in copper, TiN and AuAl₂, and in an earlier test by 38 in VN."}, "notes": ["The spectrum is that of independent particles, without local fields or spin–orbit coupling. The free electrons' damping isn't calculated, but taken as 0.1 eV. The transitions between bands are smeared by 0.1 eV, and their lifetimes, which would smooth peaks and dips, are left out.", "A reflectance is a flat surface's at normal incidence, and the colour is that of its mirror reflection in daylight. They and ε are means over polarisations. The film is free-standing and has that mean ε, and the sunlight is AM1.5G. The sphere is far smaller than the wavelength, and a value for a range is a mean over photon energy.", "r²SCAN misplaces the f levels of La, so the transitions from or to them are unreliable.", "The lowest plasmon is taken as the first energy at which ε₁ rises through zero with an ε₂ under 2, or under 5 if that zero is sharp. The strongest peak of energy loss can lie far higher. Over 8 eV ε₁ often grazes zero, so the plasmon can be many eV wide, and another zero could have counted. Its energy hasn't been tested against measurement."], "caution": "The crystal's structure or ground state is in some doubt; see the notes after the results.", "structure": {"cell": {"a": 10.876, "b": 4.252, "c": 6.801, "beta": 102.44}, "sites": [["La", "4i", 0.3769, 0, 0.6854], ["Ga", "2a", 0, 0, 0], ["Ga", "4i", 0.3098, 0, 0.1466], ["Si", "4i", 0.0861, 0, 0.6386]], "relaxed_in": "r²SCAN", "starting_structure": "a calculated one from the Alexandria database"}, "values": {"unscreened_plasma_energy_of_free_electrons_eV": 3.94, "least_unscreened_plasma_energy_over_polarisations_eV": 3.79, "polarisation_of_plasmon_and_onset": "none, as they are those of the mean ε", "lowest_plasmon_eV": 13.84, "interband_onset_eV": null, "reflectance_percent": {"450 nm": 57, "550 nm": 61, "633 nm": 60, "650 nm": 60}, "permittivity_at_633_nm": {"ε1": -3.0, "ε2": 26}, "interband_ε2": {"0.5 eV": 53, "0.75 eV": 54, "1 eV": 48, "1.25 eV": 41, "1.5 eV": 35, "2 eV": 26, "3 eV": 16, "5 eV": 8.3}, "plasmonic_quality_−ε1/ε2_at_633_nm": 0.11, "colour_CIELAB": {"L*": 82, "a*": -2, "b*": 2, "C*": 3}, "sunlight_absorbed_by_an_opaque_piece_percent": 37, "daylight_through_a_10_nm_film_percent": 18, "width_of_hyperbolic_range_eV": 0.0, "absorption_of_a_small_sphere_in_water_um2_per_um3": {"400 to 700 nm": 13, "700 to 1350 nm": 4.0}, "mean_interband_ε2_from_800_to_2500_nm": 46}, "ground_state": {"method": "r²SCAN", "program": "dft", "energy_above_hull_meV_per_atom": 174, "magnetic_order": "none"}, "notes_on_the_results": {"notes": ["The free electrons' plasma energy is 3.94 eV (4.0 at 45° from c, 4.0 along b and 3.8 at 33° from a). The mean ε₁ first rises through zero at 0.65 eV, but with an ε₂ of 57 that is too damped to count as a plasmon. The lowest zero that is sharp, or has little loss, is the plasmon at 13.84 eV.", "The mean ε₂ of the transitions between bands is already over 1 at 0.3 eV, the lowest energy that is looked at, so no onset is given. A clear window, in which it stays under 1 just above the plasmon, is looked for only where the plasmon lies under 5 eV.", "At 633 nm, by axis, ε is −5.6 + 27i at 4° from c, −4.6 + 27i nearly perpendicular to the bc plane and 1.4 + 24i along b. Depending on the polarisation, the reflectance runs from 56 to 63%, a contrast of 7 points.", "The absorption of a small sphere of it in water has no strong, clear peak between 0.5 and 5 eV, but rises to 64 μm² per μm³ by 5 eV. The sphere's plasmon needs ε₁ near −3.5 and a small ε₂.", "From 0.57 eV to 1.35 eV, ε₁ is negative for one polarisation and positive for another, and that is the widest of several such stretches. But to count as hyperbolic it has to be larger in size than ε₂ in both, and no such range is 0.05 eV wide. Within that stretch it comes nearest at 0.64 eV, where ε is −13 + 64i along b and 9.8 + 48i at 26° from a.", "The remaining notes are on the crystal's structure and ground state.", "Started from a learned potential's guess instead, DFT relaxes the crystal into another form, with space group C2/m and 22.27 Å³ per atom, which is 64 meV per atom lower, and which the energy above the hull doesn't count."]}, "run_times": {"this_property": ["r²SCAN single point with independent-particle optics (7 atoms, 432 k-points, 103 bands, k·p interpolation between the k-points): 3.4 min on 4 vCPUs (Intel Xeon)."]}}